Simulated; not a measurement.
{"material": "HfO2 with Mg on 3.12% of the cation sites and compensating vacancies on 1.56% of the O sites, as a (111) film at -3% biaxial strain", "wanted": "its permittivity, stiffness and piezoelectric constants", "series": ["Fluorite oxides with 1 Mg on cation sites and 1 anion vacancy, in a cell of 32 formula units, as a (111) film at -3% strain: the host changes", "HfO2 with 1 X on cation sites and 1 anion vacancy, in a cell of 32 formula units, as a (111) film at -3% strain: the element X changes", "HfO2 with 1 Mg on cation sites and 1 anion vacancy, in a cell of 32 formula units, as a (111) film: the strain changes"], "method": "Plane-wave PAW DFT in our DFT code, at 0 K, in a neutral periodic cell of 32 formula units, Hf31MgO63, with a smooth cutoff centred at 570 eV (510 in HSE06). Structures were searched with the learned potential PET-MAD, and relaxed on the forces of r²SCAN+rVV10. The cations are in one fixed quasi-random arrangement. Vacancies and guest anions are on the lowest sites that a search of each stress-free phase found. The search for the tetragonal phase leans against forms in which Hf and Zr lose their eighth bond, so such a form can lie lower. The film is a bulk cell with no surfaces, whose plane is held at this strain from the same composition's stress-free polar phase (positive is tensile). It can stretch and shear out of that plane. The other phases are clamped to that plane, each in the lowest of the orientations that fit it best. One that wasn't found may last in an orientation that fits less well. Values in r²SCAN, PBEsol and LDA are each relaxed again in that functional, on its own lattice. Gaps are between the last filled and the first empty level on four k-points that include Γ, after a search for lower electronic states, and HSE06's are on the r²SCAN+rVV10 structures. Optical permittivities and Born charges are by perturbation theory, on k-points that our DFT code refines. The ions' harmonic response, the stiffness and the Berry phases are by finite differences on the k-point (¼, ¼, ¼).", "definitions": "Permittivities are relative and at fixed strain, stiffnesses are at fixed field, and piezoelectric constants are the proper ones. All are those of one domain, with no part from moving walls, hopping defects or a change of phase. Axes 1, 2 and 3 are x, y and z, which lie along or near each cell's a, b and c. In the polar phase a is the long axis, and c points along the polarisation as counted from the fluorite structure. The tetragonal phase has a cell like the fluorite's, and its fourfold axis is that of its largest shift, which is usually a. d33f is along the normal of the film, with the plane across it clamped. A mean is a third of the trace. Stiffnesses are the slopes of the stress in the strained state, and C13 is that of σ3. The effective polar frequency is that at which one vibration with all the Born charges' strength would give the ions' part of the permittivity. The shifts are means along axis 3, for a field or a strain along it, and linearity is tested only there. Coordinations are Hoppe's effective ones.", "known_errors": ["Mean errors of r²SCAN+rVV10 against measurements at room temperature, with marks that were set beforehand: monoclinic and polar fluorites' static permittivity, 17% on 4 values (mark 25%); bulk yttria-stabilised zirconia's static permittivity, 21% on 4 values (mark 20%) and 44% on 1 change with doping, which misses; doped tetragonal and cubic films' static permittivity, 41% on 6 values (mark 25%), which misses; yttria-stabilised zirconia's optical permittivity, 9% on 1 value (mark 10%).", "For HfO2 and its alloys alone, the sizes were off by these amounts: static permittivity −31 to +145% (8 values).", "For ZrO2 and its alloys alone, the sizes were off by these amounts: static permittivity −11 to +27% (6 values); optical permittivity +9% (1 value).", "Laboratories differ by up to about half on these permittivities. Stiffnesses, piezoelectric constants, strained films and uncompensated vacancies weren't checked against measurements.", "Against denser k-meshes, in one or two doped cells, the semilocal permittivities, stiffnesses and e33 moved by 0.2% at most, and the shears' e by under 2%, but the one k-point splits tetragonal HfO2's two equal principal values by up to 6%.", "In 16 polar cells VASP, along our DFT code's patterns of shifts, differed on average by 2.9% in the ions' part of ε33, 3.7% in e33 and 0.6% in C33.", "In 3 doped hafnias, the standard deviation between two or three quasi-random arrangements was 0 to 2% in the monoclinic phase's mean static permittivity, 1 to 5% in the polar one's, 18 to 39% in the tetragonal one's and 7 to 43% in e33.", "In 5 doped zirconias, the standard deviation between two or three quasi-random arrangements was 0 to 1% in the monoclinic phase's mean static permittivity, 1 to 10% in the polar one's, 2 to 7% in the tetragonal one's and 3 to 32% in e33."], "doubts": ["Some of these results are doubtful; see the notes after them."], "phases": {"polar orthorhombic (Pca2₁)": {"mean_static_permittivity": {"r²SCAN+rVV10": 19.8, "r²SCAN": 20.3, "PBEsol": 21.1, "LDA": 20.1}, "static_permittivity_normal_to_the_film": {"r²SCAN+rVV10": 21.8, "r²SCAN": 22.6, "PBEsol": 23.3, "LDA": 21.9}, "static_permittivity_11_22_33": {"r²SCAN+rVV10": [17.3, 20.4, 21.7], "r²SCAN": [17.8, 21.1, 22.1], "PBEsol": [18.5, 22.0, 22.7], "LDA": [17.6, 21.1, 21.7]}, "mean_optical_permittivity": {"r²SCAN+rVV10": 4.68, "r²SCAN": 4.66, "PBEsol": 5.08, "LDA": 5.1}, "e33_C_per_m2": {"r²SCAN+rVV10": -1.93, "r²SCAN": -1.69, "PBEsol": -1.85, "LDA": -2.12}, "e31_C_per_m2": {"r²SCAN+rVV10": -0.99, "r²SCAN": -1.14, "PBEsol": -0.97, "LDA": -0.82}, "e32_C_per_m2": {"r²SCAN+rVV10": -1.58, "r²SCAN": -1.54, "PBEsol": -1.53, "LDA": -1.56}, "e15_C_per_m2": {"r²SCAN+rVV10": -0.12, "r²SCAN": -0.16, "PBEsol": -0.12, "LDA": -0.07}, "e24_C_per_m2": {"r²SCAN+rVV10": 0.7, "r²SCAN": 0.71, "PBEsol": 0.75, "LDA": 0.76}, "d33f_pm_per_V": {"r²SCAN+rVV10": -3.23, "r²SCAN": -3.63, "PBEsol": -3.4, "LDA": -2.94}, "C11_C22_C33_GPa": {"r²SCAN+rVV10": [459, 428, 407], "r²SCAN": [443, 428, 415], "PBEsol": [435, 409, 390], "LDA": [467, 427, 397]}, "C23_C13_C12_GPa": {"r²SCAN+rVV10": [147, 151, 194], "r²SCAN": [147, 144, 184], "PBEsol": [144, 147, 186], "LDA": [152, 163, 206]}, "C44_C55_C66_GPa": {"r²SCAN+rVV10": [95, 101, 139], "r²SCAN": [93, 95, 134], "PBEsol": [87, 93, 130], "LDA": [92, 102, 140]}, "gap_eV": {"r²SCAN+rVV10": 4.23, "r²SCAN": 4.32, "PBEsol": 3.81, "LDA": 3.74, "HSE06": 5.42}, "lattice_constants_A": {"r²SCAN+rVV10": [5.156, 4.971, 5.007], "r²SCAN": [5.171, 4.984, 5.024], "PBEsol": [5.154, 4.973, 5.007], "LDA": [5.109, 4.933, 4.962]}, "what_explains_them_in_r²SCAN+rVV10": {"angles_deg": [87.6, 87.8, 87.8], "volume_per_cation_site_A3": 32.01, "density_g_per_cm3": 10.644, "by_element": {"Mg": {"coordination": 5.5, "bond_A": 2.066, "bader_charge_e": 1.76, "mean_born_charge_e": 2.25, "shift_against_O_pm_per_MV_per_cm": 0.95, "shift_against_O_pm_per_percent_of_strain": -1.69}, "Hf": {"coordination": 6.7, "bond_A": 2.107, "bader_charge_e": 2.72, "mean_born_charge_e": 5.17, "shift_against_O_pm_per_MV_per_cm": 0.7, "shift_against_O_pm_per_percent_of_strain": -1.28}, "O": {"coordination": 3.4, "bond_A": 2.105, "bader_charge_e": -1.37, "mean_born_charge_e": -2.58}}, "mean_stress_in_the_plane_GPa": -13.0, "anions'_mean_polar_shift_A": 0.29, "vacancies'_and_guest_anions'_sites": [{"what": "anion vacancy", "bonded_sites": ["Hf", "Hf", "Mg"], "nearest_dopant_A": 2.1}], "effective_polar_frequency_per_cm": 324, "ions'_part_of_the_permittivity_33": {"linear": 17.1, "between fields of ±1 MV/cm": 17.1}, "with_the_ions_clamped": {"e33_C_per_m2": 0.58, "C33_GPa": 482}, "ions'_part_of_e33_C_per_m2": {"linear": -2.51, "between strains of ±0.5%": -2.52}}}, "tetragonal (P4₂/nmc)": {"orientation": "It has its fourfold axis at about 55° to the film's normal.", "mean_static_permittivity": {"r²SCAN+rVV10": 18.5, "r²SCAN": 18.9, "PBEsol": 19.4, "LDA": 18.6}, "static_permittivity_normal_to_the_film": {"r²SCAN+rVV10": 15.1, "r²SCAN": 15.0, "PBEsol": 15.6, "LDA": 15.5}, "static_permittivity's_principal_values": {"r²SCAN+rVV10": [14.8, 17.7, 23.1], "r²SCAN": [14.8, 17.9, 24.0], "PBEsol": [15.4, 18.6, 24.3], "LDA": [15.2, 18.0, 22.7]}, "mean_optical_permittivity": {"r²SCAN+rVV10": 4.54, "r²SCAN": 4.51, "PBEsol": 4.9, "LDA": 4.93}, "gap_eV": {"r²SCAN+rVV10": 4.24, "r²SCAN": 4.32, "PBEsol": 3.8, "LDA": 3.75, "HSE06": 5.4}, "lattice_constants_A": {"r²SCAN+rVV10": [5.231, 5.101, 5.107], "r²SCAN": [5.255, 5.115, 5.121], "PBEsol": [5.232, 5.106, 5.112], "LDA": [5.175, 5.063, 5.068]}, "share_of_Hf_and_Zr_with_eight_bonds_of_those_that_vacancies_allow": {"r²SCAN+rVV10": 0.0, "r²SCAN": 0.0, "PBEsol": 0.0, "LDA": 0.0}, "what_explains_them_in_r²SCAN+rVV10": {"angles_deg": [85.2, 86.0, 85.6], "volume_per_cation_site_A3": 33.78, "density_g_per_cm3": 10.086, "by_element": {"Mg": {"coordination": 4.7, "bond_A": 2.051, "bader_charge_e": 1.77, "mean_born_charge_e": 2.26, "shift_against_O_pm_per_MV_per_cm": 0.79}, "Hf": {"coordination": 6.4, "bond_A": 2.117, "bader_charge_e": 2.72, "mean_born_charge_e": 5.02, "shift_against_O_pm_per_MV_per_cm": 0.63}, "O": {"coordination": 3.3, "bond_A": 2.119, "bader_charge_e": -1.37, "mean_born_charge_e": -2.51}}, "mean_stress_in_the_plane_GPa": 0.7, "anions'_mean_tetragonal_shift_along_a_b_c_A": [0.34, 0.0, 0.0], "vacancies'_and_guest_anions'_sites": [{"what": "anion vacancy", "bonded_sites": ["Hf", "Hf", "Hf", "Mg"], "nearest_dopant_A": 2.1}], "effective_polar_frequency_per_cm": 318, "ions'_part_of_the_permittivity_33": {"linear": 15.3, "between fields of ±1 MV/cm": 15.4}}}, "monoclinic (P2₁/c)": {"orientation": "It has its long axis (when stress-free) at about 55° to the film's normal, its twofold axis at about 55° to the film's normal and the normal within its acute angle.", "mean_static_permittivity": {"r²SCAN+rVV10": 19.7, "r²SCAN": 19.4, "PBEsol": 20.1}, "static_permittivity_normal_to_the_film": {"r²SCAN+rVV10": 19.3, "r²SCAN": 19.2, "PBEsol": 19.9}, "static_permittivity's_principal_values": {"r²SCAN+rVV10": [15.1, 19.0, 25.1], "r²SCAN": [14.7, 19.0, 24.4], "PBEsol": [15.7, 19.5, 25.2]}, "mean_optical_permittivity": {"r²SCAN+rVV10": 4.52, "r²SCAN": 4.49, "PBEsol": 4.89}, "gap_eV": {"r²SCAN+rVV10": 4.52, "r²SCAN": 4.59, "PBEsol": 4.08, "HSE06": 5.71}, "lattice_constants_A": {"r²SCAN+rVV10": [5.007, 5.121, 5.307], "r²SCAN": [5.018, 5.138, 5.332], "PBEsol": [5.007, 5.125, 5.312]}, "no_value": {"LDA": "It relaxed to a structure nearer to the tetragonal phase. It ended 0.34 Å rms from the pure tetragonal phase, with 0 atoms over 0.7 Å from its sites, and 39% of the way to the monoclinic phase."}, "what_explains_them_in_r²SCAN+rVV10": {"angles_deg": [82.9, 86.2, 87.8], "volume_per_cation_site_A3": 33.67, "density_g_per_cm3": 10.119, "by_element": {"Mg": {"coordination": 5.4, "bond_A": 2.072, "bader_charge_e": 1.76, "mean_born_charge_e": 2.23, "shift_against_O_pm_per_MV_per_cm": 0.58}, "Hf": {"coordination": 6.4, "bond_A": 2.104, "bader_charge_e": 2.72, "mean_born_charge_e": 5.12, "shift_against_O_pm_per_MV_per_cm": 0.43}, "O": {"coordination": 3.3, "bond_A": 2.107, "bader_charge_e": -1.37, "mean_born_charge_e": -2.55}}, "mean_stress_in_the_plane_GPa": -5.7, "vacancies'_and_guest_anions'_sites": [{"what": "anion vacancy", "bonded_sites": ["Hf", "Hf", "Mg"], "nearest_dopant_A": 2.1}], "effective_polar_frequency_per_cm": 315, "ions'_part_of_the_permittivity_33": {"linear": 10.9, "between fields of ±1 MV/cm": 10.9}}}}, "changes": {"from": "HfO2 with Mg on 3.12% of the cation sites and compensating vacancies on 1.56% of the O sites, as a (111) film at 0% biaxial strain", "the polar phase's static permittivity normal to the film": {"r²SCAN+rVV10": 0.8, "r²SCAN": 0.9, "PBEsol": 0.9, "LDA": 0.7, "methods_agree_on_the_sign": "yes"}, "the polar phase's e33, in C/m²": {"r²SCAN+rVV10": -0.66, "r²SCAN": -0.52, "PBEsol": -0.63, "LDA": -0.78, "methods_agree_on_the_sign": "yes"}, "the polar phase's d33 with its plane clamped, in pm/V": {"r²SCAN+rVV10": -1.67, "r²SCAN": -1.74, "PBEsol": -1.85, "LDA": -1.76, "methods_agree_on_the_sign": "yes"}, "the tetragonal phase's static permittivity normal to the film, with its fourfold axis at about 55° to the film's normal": {"r²SCAN+rVV10": -16.0, "r²SCAN": -18.6, "PBEsol": -18.1, "LDA": -15.6, "methods_agree_on_the_sign": "yes", "note": "In at least one method the other case's tetragonal cell is far from its pure phase."}, "the monoclinic phase's static permittivity normal to the film, with its long axis (when stress-free) at about 55° to the film's normal, its twofold axis at about 55° to the film's normal and the normal within its acute angle": {"r²SCAN+rVV10": -1.0, "r²SCAN": -1.3, "PBEsol": -0.9, "methods_agree_on_the_sign": "yes", "note": "In at least one method the other case's monoclinic cell is far from its pure phase."}}, "r²SCAN+rVV10_structure_of_the_polar_phase": {"cell_A": [[10.307, 0.21, 0.204], [0.175, 9.939, 0.204], [0.175, 0.21, 10.009]], "fractional_positions": {"Mg": "0.9710 0.9681 0.9834", "Hf": "0.9833 0.9940 0.5013; 0.0153 0.7587 0.7532; 0.0147 0.7612 0.2503; 0.9869 0.4886 0.9986; 0.9834 0.4967 0.5038; 0.0146 0.2525 0.7501; 0.0141 0.2670 0.2703; 0.7665 0.9868 0.7487; 0.7721 0.9899 0.2423; 0.7329 0.7593 0.0029; 0.7332 0.7626 0.4993; 0.7665 0.4874 0.7520; 0.7655 0.4907 0.2476; 0.7369 0.2519 0.0019; 0.7310 0.2595 0.5004; 0.4817 0.9917 0.0006; 0.4823 0.9927 0.4998; 0.5164 0.7593 0.7516; 0.5171 0.7618 0.2538; 0.4909 0.4974 0.9971; 0.4854 0.4951 0.4980; 0.5195 0.2576 0.7501; 0.5186 0.2575 0.2514; 0.2600 0.9865 0.7547; 0.2608 0.9875 0.2508; 0.2279 0.7635 0.0030; 0.2319 0.7617 0.5012; 0.2651 0.4927 0.7462; 0.2674 0.4927 0.2455; 0.2507 0.2657 0.9908; 0.2364 0.2619 0.4996", "O": "0.8652 0.8454 0.8721; 0.8802 0.8492 0.6223; 0.8710 0.8579 0.3756; 0.8723 0.8372 0.1263; 0.9360 0.5808 0.8133; 0.8127 0.5886 0.5693; 0.9332 0.5867 0.3159; 0.8137 0.5797 0.0619; 0.8734 0.3474 0.8783; 0.8796 0.3510 0.6260; 0.8685 0.3583 0.3812; 0.8900 0.3451 0.1279; 0.9339 0.0793 0.7969; 0.8104 0.0849 0.5619; 0.9384 0.0891 0.3129; 0.8352 0.0883 0.0661; 0.6155 0.8947 0.8748; 0.6298 0.8964 0.6247; 0.6190 0.8973 0.3728; 0.6292 0.8992 0.1247; 0.6826 0.6580 0.8205; 0.5617 0.6645 0.5635; 0.6856 0.6613 0.3182; 0.5632 0.6626 0.0707; 0.6209 0.3916 0.8734; 0.6315 0.3973 0.6243; 0.6180 0.3951 0.3722; 0.6369 0.3932 0.1236; 0.6851 0.1583 0.8199; 0.5619 0.1616 0.5662; 0.6888 0.1626 0.3153; 0.5649 0.1580 0.0674; 0.3688 0.8536 0.8783; 0.3781 0.8522 0.6269; 0.3699 0.8546 0.3782; 0.3788 0.8522 0.1264; 0.4347 0.5866 0.8109; 0.3136 0.5871 0.5637; 0.4332 0.5869 0.3114; 0.3140 0.5848 0.0614; 0.3761 0.3587 0.8712; 0.3824 0.3520 0.6225; 0.3701 0.3552 0.3724; 0.3884 0.3542 0.1204; 0.4267 0.0919 0.8202; 0.3122 0.0891 0.5731; 0.4317 0.0875 0.3158; 0.3044 0.0886 0.0695; 0.1158 0.8895 0.8744; 0.1295 0.8979 0.6259; 0.1171 0.8950 0.3761; 0.1265 0.8996 0.1262; 0.1851 0.6606 0.8191; 0.0642 0.6621 0.5678; 0.1873 0.6639 0.3167; 0.0665 0.6517 0.0725; 0.1234 0.3934 0.8739; 0.1323 0.3943 0.6258; 0.1198 0.4020 0.3748; 0.1330 0.3692 0.1235; 0.1761 0.1552 0.8370; 0.0623 0.1666 0.5595; 0.1847 0.1628 0.3172"}}, "notes_on_the_results": {"doubts": ["In every method the tetragonal cell has distorted with the cell's own period, and only 0% of the Hf and Zr that could have eight bonds keep them. That can halve its permittivity.", "In every method the monoclinic cell lies 37 to 43% of the way from the pure phase to the tetragonal phase, so its permittivity can be far from an undistorted one's."]}, "run_times": ["one phase's search with PET-MAD, and its r²SCAN+rVV10 relaxations in our DFT code, 3 runs (95 atoms): 520 to 894 s each on 4 vCPUs (AMD EPYC).", "one phase's search with PET-MAD, and its r²SCAN+rVV10 relaxations in our DFT code, 3 runs (95 atoms): 533 to 1,106 s each on 8 vCPUs (AMD EPYC).", "one phase's r²SCAN+rVV10 relaxations in our DFT code as a clamped film, with starts and steps from PET-MAD, 3 runs (95 atoms): 280 to 363 s each on 8 vCPUs (AMD EPYC, Intel Xeon).", "r²SCAN+rVV10 relaxations and responses to fields and strains, for 3 phases, in our DFT code (95 atoms): 4,796 s on 16 vCPUs (Intel Xeon).", "the phases relaxed again in r²SCAN, in our DFT code, with steps from PET-MAD (95 atoms): 326 s on 8 vCPUs (Intel Xeon).", "r²SCAN relaxations and responses to fields and strains, for 3 phases, in our DFT code (95 atoms): 2,055 s on 16 vCPUs (AMD EPYC).", "the phases relaxed again in PBEsol, in our DFT code, with steps from PET-MAD (95 atoms): 161 s on 8 vCPUs (Intel Xeon).", "PBEsol relaxations and responses to fields and strains, for 3 phases, in our DFT code (95 atoms): 1,513 s on 16 vCPUs (AMD EPYC).", "the phases relaxed again in LDA, in our DFT code, with steps from PET-MAD (95 atoms): 250 s on 8 vCPUs (AMD EPYC).", "LDA relaxations and responses to fields and strains, for 2 phases, in our DFT code (95 atoms): 1,531 s on 16 vCPUs (Intel Xeon).", "HSE06 single points in our DFT code, with a search for lower electronic states (95 atoms): 1,030 s on 16 vCPUs (AMD EPYC)."]}